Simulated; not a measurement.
{"formula": "MoSi2", "space_group": "P6_222", "property": "a dopant's or impurity's charge states, levels and formation energy", "of": {"defect": "interstitial Au"}, "series": ["Guests between the atoms in MoSi2 (P6_222)", "Au between the atoms in different crystals"], "results": {"r²SCAN": {"method": {"name": "r²SCAN supercell at one k-point, searched from several starting structures in PBEsol, corrected for its size, and set against HSE06's band edges, with the energies of the states that are stable or nearly so from a larger supercell of 162 atoms at four k-points", "program": "VASP 6.6.1 for the supercells and the alignment of the band edges, and our DFT code for the host's permittivities, gap in HSE06 and competing phases, with our own scripts for the search, the relaxations and the size correction", "known_error": "As it's run here, against 10 measured levels of interstitials (all in Si or Ge), this method was 0.08 eV off on average, or 7% of the gap (18% at worst), where guessing mid-gap is 27% off. Any that it didn't find in the gap (2) count as at its edge. That passed our mark. As it's run here, against 33 measured levels of 4d and 5d metals on a site (21 in Si or Ge), this method was 0.18 eV off on average, or 14% of the gap (35% at worst), and mostly too high, where guessing mid-gap is 26% off. Any that it didn't find in the gap (5) count as at its edge. That passed our mark. For impurities of all sorts it missed our pass mark in Ge, since it lacked over a fifth of the levels and it often mistook the change from one guest to another: 29 levels were 24% of the gap off on average, and mostly too high. The tests of the method as it's run here weren't blind: the calculation, and our rules for which values count, were refined after results on those cases had been seen, though nothing was fitted to them. Formation energies were checked only for 8 interstitial 3d metals in Si, and were 0.43 eV (16%) from measured ones on average, and mostly too low.", "formation_energies": "They are VASP's, all lowered by 0.03 eV, which is our DFT code's difference from it on single points at a charge of +1, each with its own elements. That is because VASP's PAW files here are lighter."}, "values": {"host_band_gap_in_HSE06_eV": 0.54, "stable_charges": [1, -1], "further_charges_may_be_stable": true, "transition_levels": [{"charges": "+1/-1", "above_valence_band_eV": 0.46, "below_conduction_band_eV": 0.08}], "formation_energy_with_fermi_level_at_valence_band_top_eV": {"+1": 6.27, "-1": 7.19, "-2": 7.99, "-3": 8.73}, "formation_energy_with_fermi_level_in_mid_gap_eV": 6.54, "growth_for_these_energies": {"favours_the_defect": "most", "chemical_potentials_from_elements_at_0_K_eV": {"Au": 0.0}, "in_equilibrium_with": ["elemental Au"]}}, "bader_charges": {"method": "Bader's partition of r²SCAN's density in our DFT code, on VASP's structures and spins, in units of e. They are usually much smaller than formal charges.", "doubt": "For this defect, or for many in silicon, our DFT code warned of the partition, or left some electrons in basins without a nucleus. So all these charges may be far off.", "by_the_cell's_charge": {"+1": {"guest": -2.66, "nearest_neighbours": [{"element": "Mo", "count": 4, "mean_charge": 0.31, "in_the_perfect_crystal": 0.18}, {"element": "Si", "count": 4, "mean_charge": 0.52, "in_the_perfect_crystal": -0.09}]}, "−1": {"guest": -2.62, "nearest_neighbours": [{"element": "Mo", "count": 3, "mean_charge": 0.27, "in_the_perfect_crystal": 0.18}, {"element": "Si", "count": 4, "mean_charge": 0.48, "in_the_perfect_crystal": -0.09}]}}}, "second_code": {"method": "Our DFT code repeated the stable states in r²SCAN as single points on VASP's structures and spins, with its own PAW files and its own energies of the elements. It then searched each for a lower electronic state, with the spin free and the atoms held. The structures, the band edges, any change in a larger supercell and any hydrogen-like estimate are taken from the first calculation, so those aren't checked.", "levels_above_valence_band": {"(+1/−1)": {"VASP_eV": 0.46, "dft_eV": 0.45, "difference_as_percent_of_the_gap": -1.7}}, "formation_energy_from_the_elements_in_mid_gap": {"VASP_eV": 6.57, "dft_eV": 6.54, "difference_as_percent": -0.5}, "search_by_charge": {"+1": "It found no state more than 0.05 eV lower.", "−1": "It found no state more than 0.05 eV lower."}}}, "HSE06": {"method": {"name": "HSE06 supercell at one k-point, with the atoms relaxed from where r²SCAN left them after a search in PBEsol, and corrected for its size, with r²SCAN's changes of energy in a larger supercell of 162 atoms at four k-points", "program": "Our DFT code, after the semilocal runs in VASP 6.6.1, with our own scripts for the search, the relaxations and the size correction", "known_error": "As it's run here, against 9 measured levels of interstitials (all in Si or Ge), this method was 0.13 eV off on average, or 12% of the gap (28% at worst), where guessing mid-gap is 26% off. Any that it didn't find in the gap (2) count as at its edge. That missed our pass mark, since it lacked over a fifth of the levels. It gave no value for 1 more. As it's run here, against 33 measured levels of 4d and 5d metals on a site (21 in Si or Ge), this method was 0.12 eV off on average, or 10% of the gap (32% at worst), and mostly too high, where guessing mid-gap is 26% off. Any that it didn't find in the gap (6) count as at its edge. That passed our mark. For impurities of all sorts it missed our pass mark in Ge, since it lacked over a fifth of the levels and it often mistook the change from one guest to another: 30 levels were 24% of the gap off on average, and mostly too high. The tests of the method as it's run here weren't blind: the calculation, and our rules for which values count, were refined after results on those cases had been seen, though nothing was fitted to them."}, "values": {"host_band_gap_eV": 0.54, "stable_charges": [1, -1], "further_charges_may_be_stable": true, "transition_levels": [{"charges": "+1/-1", "above_valence_band_eV": 0.41, "below_conduction_band_eV": 0.13}]}}, "DD-RSH-CAM": {"method": {"name": "DD-RSH-CAM supercell at one k-point, with the atoms relaxed from where r²SCAN left them after a search in PBEsol, and corrected for its size, with r²SCAN's changes of energy in a larger supercell of 162 atoms at four k-points", "program": "Our DFT code, after the semilocal runs in VASP 6.6.1, with our own scripts for the search, the relaxations and the size correction", "known_error": "As it's run here, against 9 measured levels of interstitials (all in Si or Ge), this method was 0.23 eV off on average, or 20% of the gap (54% at worst), and mostly too high, where guessing mid-gap is 26% off. Any that it didn't find in the gap (2) count as at its edge. That missed our pass mark, since it lacked over a fifth of the levels. It gave no value for 1 more. As it's run here, against 31 measured levels of 4d and 5d metals on a site (21 in Si or Ge), this method was 0.17 eV off on average, or 13% of the gap (32% at worst), and mostly too high, where guessing mid-gap is 25% off. Any that it didn't find in the gap (6) count as at its edge. That passed our mark. It gave no value for 2 more. For impurities of all sorts it missed our pass mark in Ge, since it lacked over a fifth of the levels and it often mistook the change from one guest to another: 30 levels were 23% of the gap off on average, and mostly too high. The tests of the method as it's run here weren't blind: the calculation, and our rules for which values count, were refined after results on those cases had been seen, though nothing was fitted to them."}, "values": {"host_band_gap_eV": 0.36, "stable_charges": [1, -1], "further_charges_may_be_stable": true, "transition_levels": [{"charges": "+1/-1", "above_valence_band_eV": 0.31, "below_conduction_band_eV": 0.06}]}}}, "agreement": "The functionals r²SCAN, HSE06 and DD-RSH-CAM agree that this defect can turn positive (a donor level) or negative (an acceptor level), and that it is stable at a charge of +1 and −1. A level counts here however deep it is, and needn't dope the crystal. Further charges may be stable in each. The one level that can be compared is (+1/−1): r²SCAN, HSE06 and DD-RSH-CAM put it 85%, 76% and 86% of the way up their gaps, and differ by 10% of the gap. These results aren't independent: the hybrids start from r²SCAN's structures and spins, or from each other's, and try no other charge, and r²SCAN takes HSE06's band edges.", "formation_energy_from_the_elements_in_mid_gap": {"about": "The guest comes from its element at 0 K, and any atom that it replaces returns to its own, so no compound limits their chemical potentials. The Fermi level is in the middle of HSE06's gap, and each method has its own lowest charge there. The elements have r²SCAN's structures and magnetic orders in each method, but for weak moments and moves worth under 0.05 eV, and any change that r²SCAN found in a larger supercell is added in each. Unless it's noted otherwise, the r²SCAN and rev-vdW-DF2 values are VASP's, shifted by our DFT code's difference from it on single points in r²SCAN. The HSE06 value comes from the same code and supercells as its levels, with no dispersion forces. The rev-vdW-DF2 value comes from single points in VASP on r²SCAN's structures and spins, at each charge within 0.5 eV of the lowest in r²SCAN. HSE06's and rev-vdW-DF2's formation energies haven't been checked against measurements.", "r²SCAN": {"program": "VASP, shifted towards our DFT code", "charge": 1, "energy_eV": 6.54}, "HSE06": {"program": "our DFT code", "charge": 1, "energy_eV": 6.62, "by_charge_with_fermi_level_at_valence_band_top_eV": {"+1": 6.35, "−1": 7.17}}, "rev-vdW-DF2": {"program": "VASP, shifted towards our DFT code", "charge": 1, "energy_eV": 6.81}, "agreement": {"on_the_sign": "they agree", "spread_eV": 0.27, "spread_as_percent_of_the_mean_size": 4}}, "explaining_quantities": {"about": "These are for the first supercell, and the charges that came out stable, except those whose energy is only an estimate. Each functional relaxes from the last one's structure, and stops once it's predicted to gain under 8 meV more (16 in r²SCAN, after its first step), so distances may be a few hundredths of an Å off its own minimum, or still the last one's. One k-point can split bonds that should be equal, by as much as 6% for a soft centre in a narrow gap, and so a splitting of that size doesn't show a real distortion. A guest's move off its site may be false too. Orbitals are Kohn–Sham ones at the supercell's one k-point, which misses the band edges, and count from that functional's own valence-band top with no correction for the cell's charge, so they aren't transition levels. The nearest atoms needn't all be bonded.", "host_band_edges_on_r²SCAN's_structure_with_the_mean_potentials_aligned": {"r²SCAN": {"valence_band_top_eV": 0.0, "conduction_band_bottom_eV": 0.16}, "HSE06": {"valence_band_top_eV": -0.21, "conduction_band_bottom_eV": 0.32}}, "host_static_permittivity_in_r²SCAN_principal_values": [47.0, 55.0, 55.0], "r²SCAN": {"moments_and_shares": "within VASP's atomic spheres", "by_charge": {"+1": {"nearest_atoms_Å": {"Si": [2.21, 2.21, 2.21, 2.22], "Mo": [2.68, 2.68, 2.68, 2.68]}, "largest_move_of_a_host_atom_Å": 0.56, "the_cell's_moment_μB": 0, "highest_filled_orbital": {"eV": -0.38, "percent_on_the_guest": 0}, "lowest_empty_orbital": {"eV": 0.43, "percent_on_the_guest": 1}}, "-1": {"nearest_atoms_Å": {"Si": [2.22, 2.22, 2.23, 2.25], "Mo": [2.67, 2.67, 2.68, 2.74]}, "largest_move_of_a_host_atom_Å": 0.64, "the_cell's_moment_μB": 0, "highest_filled_orbital": {"eV": -0.15, "percent_on_the_guest": 0}, "lowest_empty_orbital": {"eV": 0.39, "percent_on_the_guest": 2}}}}, "HSE06": {"moments_and_shares": "Hirshfeld's and Voronoi's, in our DFT code", "by_charge": {"+1": {"nearest_atoms_Å": {"Si": [2.2, 2.2, 2.2, 2.2], "Mo": [2.67, 2.67, 2.67, 2.67]}, "largest_move_of_a_host_atom_Å": 0.55, "the_cell's_moment_μB": 0, "highest_filled_orbital": {"eV": -0.41, "percent_on_the_guest": 0}, "lowest_empty_orbital": {"eV": 0.83, "percent_on_the_guest": 1}}, "-1": {"nearest_atoms_Å": {"Si": [2.21, 2.21, 2.22, 2.25], "Mo": [2.67, 2.67, 2.68, 2.74]}, "largest_move_of_a_host_atom_Å": 0.66, "the_cell's_moment_μB": 0, "highest_filled_orbital": {"eV": -0.24, "percent_on_the_guest": 0}, "lowest_empty_orbital": {"eV": 0.75, "percent_on_the_guest": 1}}}}, "DD-RSH-CAM": {"moments_and_shares": "Hirshfeld's and Voronoi's, in our DFT code", "by_charge": {"+1": {"nearest_atoms_Å": {"Si": [2.21, 2.21, 2.21, 2.21], "Mo": [2.67, 2.67, 2.67, 2.68]}, "largest_move_of_a_host_atom_Å": 0.56, "the_cell's_moment_μB": 0, "highest_filled_orbital": {"eV": -0.41, "percent_on_the_guest": 0}, "lowest_empty_orbital": {"eV": 0.61, "percent_on_the_guest": 1}}, "-1": {"nearest_atoms_Å": {"Si": [2.22, 2.22, 2.23, 2.25], "Mo": [2.66, 2.67, 2.68, 2.74]}, "largest_move_of_a_host_atom_Å": 0.66, "the_cell's_moment_μB": 0, "highest_filled_orbital": {"eV": -0.22, "percent_on_the_guest": 0}, "lowest_empty_orbital": {"eV": 0.54, "percent_on_the_guest": 1}}}}}, "structure": {"host": {"relaxed_in": "r²SCAN", "relaxed_by": "our DFT code", "cell": {"a": 4.584, "c": 6.577}, "sites": [["Mo", "3c", 0.5, 0, 0], ["Si", "6i", 0.1639, 0.3278, 0]], "starting_structure": "a calculated one from the Materials Project"}, "defect_in_r²SCAN": {"supercell_vectors_Å": [[0.0, -7.94, -6.577], [0.0, -7.94, 6.577], [-9.168, 0.0, -6.577]], "the_16_nearest_atoms_from_the_guest_by_charge_Å": {"+1": [["Si", -1.57, 0.61, 1.43], ["Si", 0.26, 1.66, -1.44], ["Si", 1.57, -0.6, 1.44], ["Si", -0.27, -1.66, -1.44], ["Mo", 1.25, 2.05, 1.18], ["Mo", 2.41, 0.08, -1.17], ["Mo", -1.26, -2.05, 1.18], ["Mo", -2.41, -0.08, -1.17], ["Si", 1.17, 0.61, -3.37], ["Si", 1.13, -3.26, 1.08], ["Si", 1.11, 0.72, 3.37], ["Si", -1.14, 3.26, 1.08], ["Si", -1.12, -0.72, 3.37], ["Si", -1.18, -0.61, -3.37], ["Si", 2.28, -2.62, -1.09], ["Si", -2.29, 2.62, -1.09]], "-1": [["Si", -1.54, -0.54, -1.49], ["Si", -0.25, 1.72, 1.38], ["Si", 1.53, 0.68, -1.48], ["Si", 0.13, -1.71, 1.45], ["Mo", -2.41, 0.13, 1.14], ["Mo", 2.41, 0.01, 1.15], ["Mo", 1.28, -1.99, -1.26], ["Mo", -1.24, 2.11, -1.21], ["Si", 1.13, -0.56, 3.3], ["Si", -2.23, -2.56, 1.06], ["Si", -1.14, -3.2, -1.16], ["Si", -1.18, 0.7, 3.33], ["Si", 1.13, -0.65, -3.41], ["Si", 2.28, 2.68, 1.03], ["Si", -1.12, 0.82, -3.42], ["Si", 2.35, -2.65, 1.03]]}}}, "notes": {"on all the methods": ["Charges from +3 to −3 were calculated, in a supercell of 72 atoms whose images lie 10.3 Å apart. There, at one mean-value k-point, away from Γ, VASP relaxed 163 defect structures with PBEsol, and then, with r²SCAN, the best at each charge that the defect held. A relaxation stops, often at its first step in the second functional, once it is predicted to gain under 4 meV more in the first or 8 meV in the second (16 after its first step), and that gain is counted. One that runs out of steps may have up to 50 meV left. The size correction (after Kumagai and Oba) uses a static permittivity of 47 to 55 by axis. That permittivity may not be converged. Of the structures in PBEsol, 120 began from random places, at charges of +1, 0, −1, −2 and −3, and 25 of these came to no usable end. An earlier best structure at each such charge was also relaxed further in PBEsol, towards a tolerance of 0.2 meV. Where PBEsol left other forms near the best there, the lowest few were relaxed in r²SCAN too. That stage, with its finds carried to nearby charges, lowered the first supercell's own state by 0.08 eV at 0, 0.17 eV at −1 and 0.07 eV at −2.", "Only its likeliest places and some random ones were calculated, so a lower one may have been missed.", "A guest that takes a host atom's site, and leaves that atom between the others, can count as this defect too, but the search often misses such forms. The values aren't compared with those of the two as separate defects, which may cost less.", "Only the nearest neighbours are listed, so longer bonds may be left out.", "Every value leaves out spin–orbit coupling, which in r²SCAN hardly changes the host's gap. It is strong in the 5d shell of Au, so any level or spin that involves that shell is less sure.", "The host was relaxed with its symmetry kept. On a coarser k-mesh that both codes took, VASP's gap with the supercell's PAW files differs from our DFT code's in HSE06 by +0.002 eV (+0.4%), and in DD-RSH-CAM by −0.005 eV (−1.4%).", "DD-RSH-CAM's share of exact exchange comes from the electronic permittivity in r²SCAN, and wasn't made self-consistent. Fitted to the screening in the random-phase approximation on r²SCAN's bands, its inverse range is 1.50 Å⁻¹.", "The search can still miss a lower structure. In 91 settled defects of a random sample, twelve further random starting structures at each charge that they held lowered the least energy at some Fermi level by over 0.1 eV in 11, in r²SCAN's first supercell. The median of those falls was 0.4 eV (17% of the gap), and the largest 1.9 eV. Counting unstable charges too, 27 of 424 states fell by over 0.1 eV. This record's search had one more round than was tested there, and how often that still misses a structure wasn't measured.", "At a charge of 0, −1 and −2, the search's last stage replaced its earlier state, for a gain of under 0.5 eV. That earlier state could still be the lower in a larger supercell or a hybrid.", "To scale any error here, 0.1 eV is 19% of this crystal's gap in HSE06. The tests and other runs of ours that the methods' notes cite mostly used earlier builds of the programs."], "on r²SCAN": ["Aligned by the mean electrostatic potential, HSE06's valence-band top lies 0.21 eV below r²SCAN's, and its conduction-band bottom 0.16 eV above r²SCAN's, whose gap is 0.16 eV with the supercell's settings. Unless it is said below, a deep level stays put while those edges move, so its depth changes by that edge's shift.", "With r²SCAN, VASP also relaxed the states that are stable or nearly so in a larger supercell, of 162 atoms whose images lie 13.2 Å apart, and corrected them likewise. That changed their energies by −0.10 eV at +1, −0.11 eV at 0, −0.10 eV at −1 and −0.05 eV at −2. In that cell they and the perfect crystal were last relaxed with four k-points in place of one, which by itself changed their energies by up to 0.04 eV, except that a state with a trapped or a widely spread carrier kept one, and takes that change from a state without it. The results include those changes, while the structures are the first cell's. Any other charge takes the change of the nearest one that was repeated. Counting from the valence-band top, the first cell alone gave (+1/−1) at 0.46 eV. A still larger cell might move the formation energy by up to as much again, either way.", "The level (+1/−1) takes more than one electron at once, but there the charge 0 lies 0.07 eV higher by a hydrogen-like estimate, so near that a negative U isn't shown.", "At a charge of +1, it has 4 Si at 2.21 Å and 4 Mo at 2.68 Å. At a charge of −1, it has 4 Si at 2.22 to 2.25 Å and 3 Mo at 2.67 Å.", "Where Au has a partly filled d or f shell, its levels are less sure, since r²SCAN misplaces such a shell.", "At a charge of −2 and −3, where it isn't stable, the last carriers may be the band's own, which only so small a cell holds near the defect. The level (+1/−1) lies so near the conduction-band bottom that the charge −1 may not be stable.", "The chemical potentials rest on energies at 0 K in r²SCAN, by our DFT code, of the elements, the host and any competing phases, each relaxed within its symmetry and searched for lower magnetic states in small cells. Those phases were picked from lists of known and predicted crystals by earlier calculations and learned potentials' estimates, so one may have been missed. Unmeasured cells that seem to be only the host with a little of the guest weren't counted."], "on HSE06": ["Our DFT code then relaxed the perfect cell and seven of the defect's structures in HSE06, on the same lattice. The perfect cell's atoms hardly moved. The valence-band top and the gap of 0.54 eV are HSE06's by our DFT code for the crystal's own cell, whose atoms were relaxed likewise, but on a k-mesh and with its symmetry kept. That hardly changed the gap.", "At each structure's end our DFT code searched for a lower electronic state, with the net spin free. The atoms were held in that search, so it can miss a state that is lower only once they have moved. For the states that count it found none more than 0.03 eV lower.", "With r²SCAN, VASP also relaxed the states that are stable or nearly so in a larger supercell, of 162 atoms whose images lie 13.2 Å apart, and corrected them likewise. That changed their energies by −0.10 eV at +1, −0.11 eV at 0, −0.10 eV at −1 and −0.05 eV at −2. In that cell they and the perfect crystal were last relaxed with four k-points in place of one, which by itself changed their energies by up to 0.04 eV, except that a state with a trapped or a widely spread carrier kept one, and takes that change from a state without it. HSE06 wasn't run in that cell, and its energies at those charges are given the same changes. Any other charge takes the change of the nearest one that was repeated.", "As the Fermi level rises through the gap, the defect's charge goes from +1 to −1. (+1/−1) lies 0.41 eV above the valence-band top and 0.13 eV below the conduction-band bottom. It takes more than one electron at once, but there the charge 0 lies 0.10 eV higher, so near that a negative U isn't shown.", "Counting from the valence-band top, the study from r²SCAN's energies, in the same gap, has (+1/−1) at 0.46 eV.", "At a charge of +1, it has 4 Si at 2.20 Å and 4 Mo at 2.67 Å. At a charge of −1, it has 4 Si at 2.21 to 2.25 Å and 3 Mo at 2.67 Å.", "The defect's own relaxation in HSE06 gained 0.01 eV at +1, 0.01 eV at 0, 0.02 eV at −1, 0.02 eV at −2 and 0.04 eV at −3.", "The following capture's numbers are only for information, and aren't settled, since one of its two states isn't counted as stable. At a charge of −1 the defect can capture a hole from the valence-band top, which frees 0.31 eV. The atoms then move, by 2.3 amu^½ Å in mass-weighted distance, and give 0.33 eV to phonons, which is more than that, so it gives off no light. Of that relaxation, 0.03 eV is the correction for the cell's size, mostly for the ions' polarisation beyond it. The motion and its forces are only those within the cell. By the forces that set off that motion, the phonons' mean energy is 32 meV, and so the Huang–Rhys factor is 10. The two states' parabolas cross 0.00 eV up, which is the classical barrier to capture without light. Any error in HSE06's gap passes into these energies. This capture is at the level (0/−1), 0.31 eV above the valence-band top and 0.22 eV below the conduction-band bottom. That isn't among the levels above, since the state at a charge of 0 misses being stable by 0.10 eV where it comes nearest. In that state, with one unpaired electron and 48% of the atoms' spin on six Mo, it has 4 Si at 2.21 Å and 3 Mo at 2.68 Å.", "Where Au has a partly filled d or f shell, its levels are less sure, since its starting structures and spins come from semilocal functionals, and a hybrid too can misplace such a shell."], "on DD-RSH-CAM": ["Our DFT code then relaxed the perfect cell and seven of the defect's structures in DD-RSH-CAM, on the same lattice. The perfect cell's atoms hardly moved. The valence-band top and the gap of 0.36 eV are DD-RSH-CAM's by our DFT code for the crystal's own cell, whose atoms were relaxed likewise, but on a k-mesh and with its symmetry kept. That hardly changed the gap. DD-RSH-CAM's share of exact exchange falls from 100% at short range to 4% at long range, which is the inverse of the crystal's electronic permittivity, and is half way between at 0.3 Å. Where a band edge is made of d levels whose shell isn't full, DD-RSH-CAM's gap can be far too wide: by 1 to 3 eV in the monoxides from MnO to NiO (Liu et al., 2020, J. Phys.: Condens. Matter 32, 015502). In our tests it is 0.7 eV too wide in TiO₂, whose shell is empty, and in LiCoO₂, whose cobalt has no moment, it is 6.5 eV where HSE06 gives 4.2.", "At each structure's end our DFT code searched for a lower electronic state, with the net spin free. The atoms were held in that search, so it can miss a state that is lower only once they have moved. For the states that count it found none more than 0.03 eV lower.", "With r²SCAN, VASP also relaxed the states that are stable or nearly so in a larger supercell, of 162 atoms whose images lie 13.2 Å apart, and corrected them likewise. That changed their energies by −0.10 eV at +1, −0.11 eV at 0, −0.10 eV at −1 and −0.05 eV at −2. In that cell they and the perfect crystal were last relaxed with four k-points in place of one, which by itself changed their energies by up to 0.04 eV, except that a state with a trapped or a widely spread carrier kept one, and takes that change from a state without it. DD-RSH-CAM wasn't run in that cell, and its energies at those charges are given the same changes. Any other charge takes the change of the nearest one that was repeated.", "As the Fermi level rises through the gap, the defect's charge goes from +1 to −1. (+1/−1) lies 0.31 eV above the valence-band top and 0.06 eV below the conduction-band bottom. It takes more than one electron at once, but there the charge 0 lies 0.05 eV higher, so near that a negative U isn't shown.", "Counting from the valence-band top, the study from r²SCAN's energies, in HSE06's gap of 0.5 eV, has (+1/−1) at 0.46 eV. That puts (+1/−1) 0.08 eV below HSE06's conduction-band bottom.", "At a charge of +1, it has 4 Si at 2.21 Å and 4 Mo at 2.67 Å. At a charge of −1, it has 4 Si at 2.22 to 2.25 Å and 3 Mo at 2.67 Å.", "The defect's own relaxation in DD-RSH-CAM gained 0.01 eV at +1, 0.01 eV at 0, 0.01 eV at −1, 0.01 eV at −2 and 0.02 eV at −3.", "Where Au has a partly filled d or f shell, its levels are less sure, since its starting structures and spins come from semilocal functionals, and a hybrid too can misplace such a shell.", "The level (+1/−1) lies so near the conduction-band bottom that the charge −1 may not be stable."]}, "run_times": ["HSE06 single point, with a search for lower states, in our DFT code, 2 runs (72 to 73 atoms): 284 to 599 s each on 8 vCPUs (Intel Xeon).", "HSE06 relaxation, with a search for lower states, in our DFT code, 9 runs (72 to 73 atoms): 132 to 1,375 s each on 8 vCPUs (AMD EPYC, Intel Xeon).", "HSE06 band edges of the host in our DFT code, 2 runs (9 atoms): 13 s each on 16 vCPUs (AMD EPYC, Intel Xeon).", "HSE06 relaxation of the host's own cell in our DFT code (9 atoms): 14 s on 8 vCPUs (AMD EPYC).", "DD-RSH-CAM single point, with a search for lower states, in our DFT code (72 atoms): 350 s on 8 vCPUs (Intel Xeon).", "DD-RSH-CAM relaxation, with a search for lower states, in our DFT code, 8 runs (72 to 73 atoms): 268 to 1,941 s each on 8 vCPUs (AMD EPYC, Intel Xeon).", "DD-RSH-CAM band edges of the host in our DFT code, 2 runs (9 atoms): 18 to 73 s each on 16 vCPUs (Intel Xeon).", "DD-RSH-CAM relaxation of the host's own cell in our DFT code (9 atoms): 30 s on 8 vCPUs (Intel Xeon).", "HSE06 single point of a reference in our DFT code (1 atoms): 9 s on 8 vCPUs (AMD EPYC).", "r²SCAN single point, with a search for lower states, in our DFT code, 3 runs (72 to 73 atoms): 38 to 97 s each on 8 vCPUs (AMD EPYC, Intel Xeon).", "r²SCAN single point of a reference in our DFT code (1 atoms): 4 s on 8 vCPUs (AMD EPYC)."]}